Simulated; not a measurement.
{"formula": "TcBe22", "space_group": "Fd-3m", "property": "orbital make-up of the electronic states", "method": {"name": "r²SCAN, with Löwdin's projections of the states", "program": "our DFT code", "known_error": "In our tests on 61 crystals, our DFT code and VASP agreed within 0.05 eV on a centre and 1 point on a share nine times in ten, but another choice of orbitals often changes a share by 10 to 60% of itself, and typically moves a centre by 0.1 eV, or by 0.3 for an early metal's d and 0.7 for a metal's p."}, "notes": ["Our DFT code projects the states on free atoms' orbitals, made orthogonal by Löwdin's method, and our own script averages over energy, so counts and shares are approximate.", "A shell's centre is the mean energy of the middle 80% of its filled states, over all its element's atoms, and its marks are the means around their 10% and 90% points. Its count includes its share of the bonds, so a formally empty shell has one too.", "Energies are from the Fermi level, and states are counted down to −12 eV. A shell may have gaps between its marks, so its centre is a mean and needn't be a level. Weight in a distant band can pull a mark far out, and the centre too.", "Densities of states are of both spins, and are converged to about 5%, except beside narrow peaks and in dips. Those at the Fermi level are averaged over about 0.1 eV, so beside a steep edge they take in its tail."], "caution": "Some of these results are doubtful; see the notes after them.", "values": {"filled_shells": {"Tc 4d": {"electrons_per_atom": 6.2, "centre_eV": -2.82, "lower_mark_eV": -4.9, "upper_mark_eV": -1.0}}, "states_at_the_fermi_level_per_eV_per_atom": 0.14, "mean_states_per_eV_per_atom_in_ranges_from_the_fermi_level": {"−1.5 to 0 eV": 0.12, "−0.3 to 0 eV": 0.14, "0 to 0.3 eV": 0.15, "0 to 1.5 eV": 0.16}, "shares_at_the_fermi_level_percent": {"Tc 4d": 15, "the rest": 85}, "states_at_the_fermi_level_per_eV_per_atom_of_its_element": {"Tc 4d": 0.5}}, "structure": {"origin_choice": 2, "cell": {"a": 11.486}, "sites": [["Tc", "8a", 0.125, 0.125, 0.125], ["Be", "16c", 0, 0, 0], ["Be", "16d", 0.5, 0.5, 0.5], ["Be", "48f", 0.4897, 0.125, 0.125], ["Be", "96g", 0.0595, 0.0595, 0.3246]], "relaxed_in": "r²SCAN", "starting_structure": "a calculated one from the Open Quantum Materials Database"}, "ground_state": {"method": "r²SCAN", "program": "our DFT code", "energy_above_hull_meV_per_atom": 3, "magnetic_order": "none"}, "notes_on_the_results": {"notes": ["Within 1.5 eV of the Fermi level the density of states, per eV and atom and averaged over about 0.1 eV, is highest (0.22) at +1.45 eV. Within 1.5 eV of the Fermi level it is lowest (0.028) at −1.10 eV.", "The rest of the states lies in shells that aren't named, such as most elements' outer s, or in no orbital, as between the atoms. At the Fermi level it is so large that the named shells are a poor description. Most metals' empty p shells aren't projected on, so their neighbours' counts and shares take in part of that weight."]}, "run_times": {"this_property": ["Our DFT code, r²SCAN single point with density of states (46 atoms, 6×6×6 k-mesh, 10×10×10 k-mesh for the density of states): 18 s on 16 vCPUs (AMD EPYC)."]}}